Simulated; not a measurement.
{"series": "a molecule that passivates one dangling bond and frees an H atom (at H120, a dangling bond on Si, backed by two Si and one O) in a stack of HfSiO₄ on Si(001), by the molecule", "what_changes": "the molecule", "about": "These values are gathered from the members' own records, and the series may have further members that aren't given here. A pair of members is compared in the methods that have both. The methods disagree on it if two put it in opposite orders, each by more than any stated margin, and it's otherwise too close to tell if one is within that margin. Signs are counted likewise. A percentage is null where the mean size is within the margin. Agreement between methods doesn't show that they're right.", "quantities": [{"quantity": "the reaction energy, in eV", "methods_and_checks": ["Plane-wave PAW DFT, with waves that fade out about a cutoff of 510 eV and end at 561, the one k-point (¼, ¼, ¼) and 0.01 eV of Gaussian smearing. A learned potential proposed each route, and r²SCAN and HSE06 each relaxed its ends and its elastic band, unless a member's note says otherwise. The other hybrids are single points on HSE06's path, and the other functionals on r²SCAN's. Each member has its own lowest route, so the partner atoms can differ, as well as what the series changes. A route has a start and an end. Each is this route's own local minimum, with the reactants or the products side by side, and their lowest form can lie well under it. A site alone was relaxed once from the clean stack's structure, with no search for lower forms. Against 10 measured activation energies of H₂'s reaction with dangling bonds and of the H's loss, with zero-point terms, HSE06 was 0.35 eV off on average (16% of their size). That missed our marks, but beat predicting no change between like cases. The others' mean misses were: HISS 0.36 eV (17%), r²SCAN 0.39 eV (18%). At the Si and Ge of a channel, its barriers counted from H₂ in the gas were on average 0.33 eV too low (21%), and its energies to free an H atom 0.48 eV too high (18%). Some of the measured barriers count from H₂ dissolved in the oxide, which could move that first error by 0.1 eV (6%) either way. Those are all in Si, SiGe, SiC or SiO₂, and no other material's, passivant's or step's energy was checked."], "members": [{"member": "HCl", "note": "In r²SCAN the H that is given off ends bonded to Si21, and not as a free atom. In r²SCAN the program warned that an end may lie above its minimum, which would make the barrier from it too low. In r²SCAN the top still has the start's bonds unstretched. They change between other images, where a top of their own wasn't climbed, and could be higher. In r²SCAN the path dips at least 0.07 eV under its end on that side of the top, so the barrier from that dip is higher. The hybrids' values are single points on r²SCAN's path.", "HSE06": -0.27, "HISS": -0.24, "LC-ωPBE": -0.18, "r²SCAN": -0.29, "r²SCAN+rVV10": -0.27, "RPBE": -0.27}, {"member": "HF", "note": "In HSE06 and r²SCAN the H that is given off ends bonded to Si13, and not as a free atom. In HSE06 the program warned that an end may lie above its minimum, which would make the barrier from it too low. In HSE06 the path passes a well of at least 0.48 eV, so it is more than one step, and only one of its tops was climbed. In HSE06 the path dips at least 0.28 eV under its start on that side of the top, so the barrier from that dip is higher.", "HSE06": -0.65, "HISS": -0.7, "LC-ωPBE": -0.63, "r²SCAN": -0.72, "r²SCAN+rVV10": -0.68, "RPBE": -0.54}, {"member": "H₂", "note": "In HSE06 and r²SCAN the H that is given off ends bonded to Si5, and not as a free atom.", "HSE06": -0.39, "HISS": -0.53, "LC-ωPBE": -0.58, "r²SCAN": -0.36, "r²SCAN+rVV10": -0.34, "RPBE": -0.13}], "agreement": {"margin": 0.05, "all methods": {"on_each_member's_sign": {"agree": 3, "disagree": 0}, "on_each_pair's_order": {"agree": 1, "disagree": 1, "too_close_to_tell": 1}}, "HISS against HSE06": {"on_each_member's_sign": {"agree": 3, "disagree": 0}, "on_each_pair's_order": {"agree": 3, "disagree": 0}, "mean_difference": -0.0533, "mean_absolute_difference_as_percent_of_the_mean_size": 16.8, "mean_absolute_difference_in_changes_between_members_as_percent_of_their_mean_size": 44.7}, "LC-ωPBE against HSE06": {"on_each_member's_sign": {"agree": 3, "disagree": 0}, "on_each_pair's_order": {"agree": 2, "disagree": 0, "too_close_to_tell": 1}, "mean_difference": -0.0267, "mean_absolute_difference_as_percent_of_the_mean_size": 22.9, "mean_absolute_difference_in_changes_between_members_as_percent_of_their_mean_size": 73.7}, "r²SCAN against HSE06": {"on_each_member's_sign": {"agree": 3, "disagree": 0}, "on_each_pair's_order": {"agree": 3, "disagree": 0}, "mean_difference": -0.02, "mean_absolute_difference_as_percent_of_the_mean_size": 9.2, "mean_absolute_difference_in_changes_between_members_as_percent_of_their_mean_size": 26.3}, "r²SCAN+rVV10 against HSE06": {"on_each_member's_sign": {"agree": 3, "disagree": 0}, "on_each_pair's_order": {"agree": 3, "disagree": 0}, "mean_difference": 0.00667, "mean_absolute_difference_as_percent_of_the_mean_size": 6.1, "mean_absolute_difference_in_changes_between_members_as_percent_of_their_mean_size": 21.1}, "RPBE against HSE06": {"on_each_member's_sign": {"agree": 3, "disagree": 0}, "on_each_pair's_order": {"agree": 2, "disagree": 1}, "mean_difference": 0.123, "mean_absolute_difference_as_percent_of_the_mean_size": 28.2, "mean_absolute_difference_in_changes_between_members_as_percent_of_their_mean_size": 68.4}}}, {"quantity": "the reaction energy between the separated reactants and products, in eV", "methods_and_checks": ["Plane-wave PAW DFT, with waves that fade out about a cutoff of 510 eV and end at 561, the one k-point (¼, ¼, ¼) and 0.01 eV of Gaussian smearing. A learned potential proposed each route, and r²SCAN and HSE06 each relaxed its ends and its elastic band, unless a member's note says otherwise. The other hybrids are single points on HSE06's path, and the other functionals on r²SCAN's. Each member has its own lowest route, so the partner atoms can differ, as well as what the series changes. A route has a start and an end. Each is this route's own local minimum, with the reactants or the products side by side, and their lowest form can lie well under it. A site alone was relaxed once from the clean stack's structure, with no search for lower forms. Against 10 measured activation energies of H₂'s reaction with dangling bonds and of the H's loss, with zero-point terms, HSE06 was 0.35 eV off on average (16% of their size). That missed our marks, but beat predicting no change between like cases. The others' mean misses were: HISS 0.36 eV (17%), r²SCAN 0.39 eV (18%). At the Si and Ge of a channel, its barriers counted from H₂ in the gas were on average 0.33 eV too low (21%), and its energies to free an H atom 0.48 eV too high (18%). Some of the measured barriers count from H₂ dissolved in the oxide, which could move that first error by 0.1 eV (6%) either way. Those are all in Si, SiGe, SiC or SiO₂, and no other material's, passivant's or step's energy was checked."], "members": [{"member": "HCl", "note": "In r²SCAN the H that is given off ends bonded to Si21, and not as a free atom. In r²SCAN the program warned that an end may lie above its minimum, which would make the barrier from it too low. In r²SCAN the top still has the start's bonds unstretched. They change between other images, where a top of their own wasn't climbed, and could be higher. In r²SCAN the path dips at least 0.07 eV under its end on that side of the top, so the barrier from that dip is higher. The hybrids' values are single points on r²SCAN's path.", "HSE06": 0.93, "HISS": 0.8, "LC-ωPBE": 0.75, "r²SCAN": 0.86, "r²SCAN+rVV10": 0.62, "RPBE": 1.57}, {"member": "HF", "note": "In HSE06 and r²SCAN the H that is given off ends bonded to Si13, and not as a free atom. In HSE06 the program warned that an end may lie above its minimum, which would make the barrier from it too low. In HSE06 the path passes a well of at least 0.48 eV, so it is more than one step, and only one of its tops was climbed. In HSE06 the path dips at least 0.28 eV under its start on that side of the top, so the barrier from that dip is higher.", "HSE06": -0.01, "HISS": -0.16, "LC-ωPBE": -0.19, "r²SCAN": -0.09, "r²SCAN+rVV10": -0.17, "RPBE": 0.42}, {"member": "H₂", "note": "In HSE06 and r²SCAN the H that is given off ends bonded to Si5, and not as a free atom.", "HSE06": 1.04, "HISS": 0.94, "LC-ωPBE": 0.92, "r²SCAN": 1.16, "r²SCAN+rVV10": 1.14, "RPBE": 1.34}], "agreement": {"margin": 0.05, "all methods": {"on_each_member's_sign": {"agree": 2, "disagree": 1}, "on_each_pair's_order": {"agree": 2, "disagree": 1}}, "HISS against HSE06": {"on_each_member's_sign": {"agree": 2, "disagree": 0, "too_close_to_tell": 1}, "on_each_pair's_order": {"agree": 3, "disagree": 0}, "mean_difference": -0.127, "mean_absolute_difference_as_percent_of_the_mean_size": 19.2, "mean_absolute_difference_in_changes_between_members_as_percent_of_their_mean_size": 4.8}, "LC-ωPBE against HSE06": {"on_each_member's_sign": {"agree": 2, "disagree": 0, "too_close_to_tell": 1}, "on_each_pair's_order": {"agree": 3, "disagree": 0}, "mean_difference": -0.16, "mean_absolute_difference_as_percent_of_the_mean_size": 24.2, "mean_absolute_difference_in_changes_between_members_as_percent_of_their_mean_size": 5.7}, "r²SCAN against HSE06": {"on_each_member's_sign": {"agree": 2, "disagree": 0, "too_close_to_tell": 1}, "on_each_pair's_order": {"agree": 3, "disagree": 0}, "mean_difference": -0.01, "mean_absolute_difference_as_percent_of_the_mean_size": 13.6, "mean_absolute_difference_in_changes_between_members_as_percent_of_their_mean_size": 19.0}, "r²SCAN+rVV10 against HSE06": {"on_each_member's_sign": {"agree": 2, "disagree": 0, "too_close_to_tell": 1}, "on_each_pair's_order": {"agree": 3, "disagree": 0}, "mean_difference": -0.123, "mean_absolute_difference_as_percent_of_the_mean_size": 28.8, "mean_absolute_difference_in_changes_between_members_as_percent_of_their_mean_size": 39.0}, "RPBE against HSE06": {"on_each_member's_sign": {"agree": 2, "disagree": 0, "too_close_to_tell": 1}, "on_each_pair's_order": {"agree": 2, "disagree": 1}, "mean_difference": 0.457, "mean_absolute_difference_as_percent_of_the_mean_size": 69.2, "mean_absolute_difference_in_changes_between_members_as_percent_of_their_mean_size": 32.4}}}, {"quantity": "the barrier from the start, in eV", "methods_and_checks": ["Plane-wave PAW DFT, with waves that fade out about a cutoff of 510 eV and end at 561, the one k-point (¼, ¼, ¼) and 0.01 eV of Gaussian smearing. A learned potential proposed each route, and r²SCAN and HSE06 each relaxed its ends and its elastic band, unless a member's note says otherwise. The other hybrids are single points on HSE06's path, and the other functionals on r²SCAN's. Each member has its own lowest route, so the partner atoms can differ, as well as what the series changes. A route has a start and an end. Each is this route's own local minimum, with the reactants or the products side by side, and their lowest form can lie well under it. A site alone was relaxed once from the clean stack's structure, with no search for lower forms. Against 10 measured activation energies of H₂'s reaction with dangling bonds and of the H's loss, with zero-point terms, HSE06 was 0.35 eV off on average (16% of their size). That missed our marks, but beat predicting no change between like cases. The others' mean misses were: HISS 0.36 eV (17%), r²SCAN 0.39 eV (18%). At the Si and Ge of a channel, its barriers counted from H₂ in the gas were on average 0.33 eV too low (21%), and its energies to free an H atom 0.48 eV too high (18%). Some of the measured barriers count from H₂ dissolved in the oxide, which could move that first error by 0.1 eV (6%) either way. Those are all in Si, SiGe, SiC or SiO₂, and no other material's, passivant's or step's energy was checked."], "members": [{"member": "HF", "note": "In HSE06 and r²SCAN the H that is given off ends bonded to Si13, and not as a free atom. In HSE06 the program warned that an end may lie above its minimum, which would make the barrier from it too low. In HSE06 the path passes a well of at least 0.48 eV, so it is more than one step, and only one of its tops was climbed. In HSE06 the path dips at least 0.28 eV under its start on that side of the top, so the barrier from that dip is higher.", "HSE06": 1.18, "HISS": 1.38, "LC-ωPBE": 1.59, "r²SCAN": 1.18}, {"member": "H₂", "note": "In HSE06 and r²SCAN the H that is given off ends bonded to Si5, and not as a free atom.", "HSE06": 0.79, "HISS": 0.94, "LC-ωPBE": 1.08, "r²SCAN": 0.74, "r²SCAN+rVV10": 0.74, "RPBE": 0.69}], "agreement": {"margin": 0.05, "all methods": {"on_each_member's_sign": {"agree": 2, "disagree": 0}, "on_each_pair's_order": {"agree": 1, "disagree": 0}}, "HISS against HSE06": {"on_each_member's_sign": {"agree": 2, "disagree": 0}, "on_each_pair's_order": {"agree": 1, "disagree": 0}, "mean_difference": 0.175, "mean_absolute_difference_as_percent_of_the_mean_size": 17.8, "mean_absolute_difference_in_changes_between_members_as_percent_of_their_mean_size": 12.8}, "LC-ωPBE against HSE06": {"on_each_member's_sign": {"agree": 2, "disagree": 0}, "on_each_pair's_order": {"agree": 1, "disagree": 0}, "mean_difference": 0.35, "mean_absolute_difference_as_percent_of_the_mean_size": 35.5, "mean_absolute_difference_in_changes_between_members_as_percent_of_their_mean_size": 30.8}, "r²SCAN against HSE06": {"on_each_member's_sign": {"agree": 2, "disagree": 0}, "on_each_pair's_order": {"agree": 1, "disagree": 0}, "mean_difference": -0.025, "mean_absolute_difference_as_percent_of_the_mean_size": 2.5, "mean_absolute_difference_in_changes_between_members_as_percent_of_their_mean_size": 12.8}}}, {"quantity": "the reverse barrier, in eV", "methods_and_checks": ["Plane-wave PAW DFT, with waves that fade out about a cutoff of 510 eV and end at 561, the one k-point (¼, ¼, ¼) and 0.01 eV of Gaussian smearing. A learned potential proposed each route, and r²SCAN and HSE06 each relaxed its ends and its elastic band, unless a member's note says otherwise. The other hybrids are single points on HSE06's path, and the other functionals on r²SCAN's. Each member has its own lowest route, so the partner atoms can differ, as well as what the series changes. A route has a start and an end. Each is this route's own local minimum, with the reactants or the products side by side, and their lowest form can lie well under it. A site alone was relaxed once from the clean stack's structure, with no search for lower forms. Against 10 measured activation energies of H₂'s reaction with dangling bonds and of the H's loss, with zero-point terms, HSE06 was 0.35 eV off on average (16% of their size). That missed our marks, but beat predicting no change between like cases. The others' mean misses were: HISS 0.36 eV (17%), r²SCAN 0.39 eV (18%). At the Si and Ge of a channel, its barriers counted from H₂ in the gas were on average 0.33 eV too low (21%), and its energies to free an H atom 0.48 eV too high (18%). Some of the measured barriers count from H₂ dissolved in the oxide, which could move that first error by 0.1 eV (6%) either way. Those are all in Si, SiGe, SiC or SiO₂, and no other material's, passivant's or step's energy was checked."], "members": [{"member": "HF", "note": "In HSE06 and r²SCAN the H that is given off ends bonded to Si13, and not as a free atom. In HSE06 the program warned that an end may lie above its minimum, which would make the barrier from it too low. In HSE06 the path passes a well of at least 0.48 eV, so it is more than one step, and only one of its tops was climbed. In HSE06 the path dips at least 0.28 eV under its start on that side of the top, so the barrier from that dip is higher.", "HSE06": 1.84, "HISS": 2.08, "LC-ωPBE": 2.22, "r²SCAN": 1.89}, {"member": "H₂", "note": "In HSE06 and r²SCAN the H that is given off ends bonded to Si5, and not as a free atom.", "HSE06": 1.18, "HISS": 1.47, "LC-ωPBE": 1.66, "r²SCAN": 1.09, "r²SCAN+rVV10": 1.09, "RPBE": 0.82}, {"member": "H₂O", "note": "In HSE06 and r²SCAN the step between the relaxed ends differs from its name, as O210–H236 also breaks and Si2–O235 is bonded at both ends. In HSE06 and r²SCAN the H that is given off ends bonded to Si13, and not as a free atom. In r²SCAN another route's end, with the products placed otherwise, lies 0.22 eV under this one's, so the barrier from there is that much higher.", "HSE06": 0.7, "HISS": 0.86, "LC-ωPBE": 0.9, "r²SCAN": 0.72, "r²SCAN+rVV10": 0.7, "RPBE": 0.51}, {"member": "H₂S", "note": "In HSE06 and r²SCAN the step between the relaxed ends differs from its name, as Si2–S235 is bonded at both ends. In HSE06 and r²SCAN the H that is given off ends bonded to Si12, and not as a free atom.", "HSE06": 0.87, "HISS": 1.04, "LC-ωPBE": 1.21, "r²SCAN": 0.88, "r²SCAN+rVV10": 0.89, "RPBE": 0.68}], "agreement": {"margin": 0.05, "all methods": {"on_each_member's_sign": {"agree": 4, "disagree": 0}, "on_each_pair's_order": {"agree": 6, "disagree": 0}}, "HISS against HSE06": {"on_each_member's_sign": {"agree": 4, "disagree": 0}, "on_each_pair's_order": {"agree": 6, "disagree": 0}, "mean_difference": 0.215, "mean_absolute_difference_as_percent_of_the_mean_size": 18.7, "mean_absolute_difference_in_changes_between_members_as_percent_of_their_mean_size": 12.3}, "LC-ωPBE against HSE06": {"on_each_member's_sign": {"agree": 4, "disagree": 0}, "on_each_pair's_order": {"agree": 6, "disagree": 0}, "mean_difference": 0.35, "mean_absolute_difference_as_percent_of_the_mean_size": 30.5, "mean_absolute_difference_in_changes_between_members_as_percent_of_their_mean_size": 23.6}, "r²SCAN against HSE06": {"on_each_member's_sign": {"agree": 4, "disagree": 0}, "on_each_pair's_order": {"agree": 6, "disagree": 0}, "mean_difference": -0.0025, "mean_absolute_difference_as_percent_of_the_mean_size": 3.7, "mean_absolute_difference_in_changes_between_members_as_percent_of_their_mean_size": 11.5}, "r²SCAN+rVV10 against HSE06": {"on_each_member's_sign": {"agree": 3, "disagree": 0}, "on_each_pair's_order": {"agree": 3, "disagree": 0}, "mean_difference": -0.0233, "mean_absolute_difference_as_percent_of_the_mean_size": 4.0, "mean_absolute_difference_in_changes_between_members_as_percent_of_their_mean_size": 22.9}, "RPBE against HSE06": {"on_each_member's_sign": {"agree": 3, "disagree": 0}, "on_each_pair's_order": {"agree": 3, "disagree": 0}, "mean_difference": -0.247, "mean_absolute_difference_as_percent_of_the_mean_size": 26.9, "mean_absolute_difference_in_changes_between_members_as_percent_of_their_mean_size": 35.4}}}, {"quantity": "the top's height over the separated reactants, with the site neutral, any molecule in the gas and any carrier at the band edge of Si, in eV", "methods_and_checks": ["Plane-wave PAW DFT, with waves that fade out about a cutoff of 510 eV and end at 561, the one k-point (¼, ¼, ¼) and 0.01 eV of Gaussian smearing. A learned potential proposed each route, and r²SCAN and HSE06 each relaxed its ends and its elastic band, unless a member's note says otherwise. The other hybrids are single points on HSE06's path, and the other functionals on r²SCAN's. Each member has its own lowest route, so the partner atoms can differ, as well as what the series changes. A route has a start and an end. Each is this route's own local minimum, with the reactants or the products side by side, and their lowest form can lie well under it. A site alone was relaxed once from the clean stack's structure, with no search for lower forms. Against 10 measured activation energies of H₂'s reaction with dangling bonds and of the H's loss, with zero-point terms, HSE06 was 0.35 eV off on average (16% of their size). That missed our marks, but beat predicting no change between like cases. The others' mean misses were: HISS 0.36 eV (17%), r²SCAN 0.39 eV (18%). At the Si and Ge of a channel, its barriers counted from H₂ in the gas were on average 0.33 eV too low (21%), and its energies to free an H atom 0.48 eV too high (18%). Some of the measured barriers count from H₂ dissolved in the oxide, which could move that first error by 0.1 eV (6%) either way. Those are all in Si, SiGe, SiC or SiO₂, and no other material's, passivant's or step's energy was checked."], "members": [{"member": "HF", "note": "In HSE06 and r²SCAN the H that is given off ends bonded to Si13, and not as a free atom. In HSE06 the program warned that an end may lie above its minimum, which would make the barrier from it too low. In HSE06 the path passes a well of at least 0.48 eV, so it is more than one step, and only one of its tops was climbed. In HSE06 the path dips at least 0.28 eV under its start on that side of the top, so the barrier from that dip is higher.", "HSE06": 1.05, "HISS": 1.22, "LC-ωPBE": 1.45, "r²SCAN": 0.83}, {"member": "H₂", "note": "In HSE06 and r²SCAN the H that is given off ends bonded to Si5, and not as a free atom.", "HSE06": 0.95, "HISS": 1.07, "LC-ωPBE": 1.22, "r²SCAN": 0.84, "r²SCAN+rVV10": 0.74, "RPBE": 1.11}, {"member": "H₂O", "note": "In HSE06 and r²SCAN the step between the relaxed ends differs from its name, as O210–H236 also breaks and Si2–O235 is bonded at both ends. In HSE06 and r²SCAN the H that is given off ends bonded to Si13, and not as a free atom. In r²SCAN another route's end, with the products placed otherwise, lies 0.22 eV under this one's, so the barrier from there is that much higher.", "HSE06": 0.44, "HISS": 0.54, "LC-ωPBE": 0.67, "r²SCAN": 0.18, "r²SCAN+rVV10": -0.03, "RPBE": 0.79}, {"member": "H₂S", "note": "In HSE06 and r²SCAN the step between the relaxed ends differs from its name, as Si2–S235 is bonded at both ends. In HSE06 and r²SCAN the H that is given off ends bonded to Si12, and not as a free atom.", "HSE06": 1.41, "HISS": 1.53, "LC-ωPBE": 1.77, "r²SCAN": 1.14, "r²SCAN+rVV10": 0.78, "RPBE": 1.94}], "agreement": {"margin": 0.05, "all methods": {"on_each_member's_sign": {"agree": 3, "disagree": 0, "too_close_to_tell": 1}, "on_each_pair's_order": {"agree": 4, "disagree": 0, "too_close_to_tell": 2}}, "HISS against HSE06": {"on_each_member's_sign": {"agree": 4, "disagree": 0}, "on_each_pair's_order": {"agree": 6, "disagree": 0}, "mean_difference": 0.128, "mean_absolute_difference_as_percent_of_the_mean_size": 13.2, "mean_absolute_difference_in_changes_between_members_as_percent_of_their_mean_size": 7.0}, "LC-ωPBE against HSE06": {"on_each_member's_sign": {"agree": 4, "disagree": 0}, "on_each_pair's_order": {"agree": 6, "disagree": 0}, "mean_difference": 0.315, "mean_absolute_difference_as_percent_of_the_mean_size": 32.7, "mean_absolute_difference_in_changes_between_members_as_percent_of_their_mean_size": 19.9}, "r²SCAN against HSE06": {"on_each_member's_sign": {"agree": 4, "disagree": 0}, "on_each_pair's_order": {"agree": 5, "disagree": 0, "too_close_to_tell": 1}, "mean_difference": -0.215, "mean_absolute_difference_as_percent_of_the_mean_size": 22.3, "mean_absolute_difference_in_changes_between_members_as_percent_of_their_mean_size": 17.3}, "r²SCAN+rVV10 against HSE06": {"on_each_member's_sign": {"agree": 2, "disagree": 0, "too_close_to_tell": 1}, "on_each_pair's_order": {"agree": 2, "disagree": 0, "too_close_to_tell": 1}, "mean_difference": -0.437, "mean_absolute_difference_as_percent_of_the_mean_size": 46.8, "mean_absolute_difference_in_changes_between_members_as_percent_of_their_mean_size": 43.3}, "RPBE against HSE06": {"on_each_member's_sign": {"agree": 3, "disagree": 0}, "on_each_pair's_order": {"agree": 3, "disagree": 0}, "mean_difference": 0.347, "mean_absolute_difference_as_percent_of_the_mean_size": 37.1, "mean_absolute_difference_in_changes_between_members_as_percent_of_their_mean_size": 38.1}}}]}